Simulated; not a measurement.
{"formula": "GeSi", "space_group": "F-43m", "property": "point defect", "of": {"defect": "B on Ge's site"}, "method": {"name": "r²SCAN supercell at one k-point, searched from several starting structures in PBEsol, corrected for its size, and set against HSE06's band edges", "program": "VASP 6.6.1, with our DFT code for the band edges and the permittivity, and pydefect 0.10.1 for the correction", "known_error": "Twenty-four acceptors' levels were 0.26 eV from measured ones on average, and mostly too deep; formation energies were 0.5 eV off for Schottky and Frenkel pairs, nearly all in halides, and a like calculation of neutral oxygen vacancies was 0.8 eV off."}, "notes": ["Charges from +1 to −1 were calculated, in a supercell of 54 atoms whose images lie 11.8 Å apart. There, at one mean-value k-point, away from Γ, VASP relaxed eight defect structures with PBEsol, and then, with r²SCAN, the best at each charge that the defect held. A relaxation stops, often at its first step in the second functional, once it is predicted to gain under 4 meV more in the first or 8 meV in the second, and that gain is counted. One that runs out of steps may have up to 50 meV left. The size correction (after Kumagai and Oba) uses a static permittivity of 13.0.", "Only the nearest neighbours are listed, so longer bonds may be left out."], "caution": "Some of these results are doubtful; see the notes after them.", "values": {"host_band_gap_eV": 1.1, "stable_charges": [0, -1], "transition_levels": [{"charges": "0/-1", "above_valence_band_eV": 0.03, "below_conduction_band_eV": 1.07, "kind": "shallow acceptor"}], "formation_energy_with_fermi_level_at_valence_band_top_eV": {"0": 1.11, "-1": 1.14}, "formation_energy_with_fermi_level_in_mid_gap_eV": 0.59, "growth_for_these_energies": {"favours_the_defect": "most", "chemical_potentials_from_elements_at_0_K_eV": {"B": -0.06, "Ge": 0.0}, "in_equilibrium_with": ["the phases into which the crystal would decompose, in its place", "elemental Ge", "elemental Si", "solid SiB₃ from the Materials Project"]}}, "structure": {"cell": {"a": 5.545}, "sites": [["Ge", "4a", 0, 0, 0], ["Si", "4c", 0.25, 0.25, 0.25]], "relaxed_in": "r²SCAN", "starting_structure": "a calculated one from the Materials Project"}, "ground_state": {"method": "r²SCAN", "program": "our DFT code", "energy_above_hull_meV_per_atom": 13, "magnetic_order": "none"}, "notes_on_the_results": {"notes": ["Aligned by the mean electrostatic potential, HSE06's valence-band top lies 0.20 eV below r²SCAN's, and its conduction-band bottom 0.13 eV above r²SCAN's, whose gap is 0.78 eV with the supercell's settings. Unless it is said below, a deep level stays put while those edges move, so its depth changes by that edge's shift.", "The level (0/−1) is shallow: no deeper state of its hole was found by a search that began in PBEsol, and a hydrogen-like model with a calculated band mass of 0.4 free-electron masses binds it by roughly 0.032 eV.", "At a charge of −1, it has 4 Si at 2.10 Å, where Ge had 4 Si at 2.40 Å.", "These energies put the crystal 13 meV per atom above its competing phases of other formulas, which is within the functional's error, so it is taken as level with them, which narrows the chemical potentials' range or fixes them.", "Another form of this crystal is 5 meV per atom lower, so this one may be unstable to a distortion that this supercell can't hold.", "The remaining notes are on the crystal's structure and ground state.", "At its size, the gap in r²SCAN is typically 20 to 40% too narrow, by our tests, and can be under half the real one."]}, "run_times": {"this_property": ["Our DFT code, r²SCAN single point (2 atoms, 6×6×6 k-mesh): 2 s on 4 vCPUs (AMD EPYC 9R05).", "Our DFT code, HSE06 single point with band energies (2 atoms, 7×7×7 k-mesh, bands at 2 k-points): 6 s on 16 vCPUs (AMD EPYC).", "Our DFT code, r²SCAN single point with band energies (2 atoms, 432 k-points, bands at 4 k-points): 3 s on 4 vCPUs (Intel Xeon 6975P-C).", "Our DFT code, r²SCAN DFPT Γ-point phonons, permittivity and Born charges with their ground state (2 atoms, 7×7×7 k-mesh, 10×10×10 k-mesh for the density and further k-points of its own for the field's response): 12 s on 4 vCPUs (Intel Xeon 6975P-C).", "pydefect, finite-size charge corrections, 7 runs: 2 to 3 s each on 4 vCPUs (Intel Xeon), summing to 16 s.", "Its runs, timed or not, include those on the perfect crystal, and any on an element, but not those behind its hull of competing phases."]}}